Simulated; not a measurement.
{"fragment": "CH3CHNHCH3", "formula": "C3H8N", "face": "NiSi(111)", "about": "Part of a network of reactions for the thermal atomic layer deposition of NiSi on itself. The slab was cut from the crystal at rev-vdW-DF2's lattice (a = 5.156, b = 3.364, c = 5.600 Å), and is 8.2 Å thick, with its lowest 57% of atoms held and Ni and Si outermost. In rev-vdW-DF2 it had the lowest surface energy, by only 1 to 3%, of 39 endings of 9 low-index faces that aren't polar, each in its smallest cell, at chemical potentials midway between those of the film's equilibria with its two neighbouring solids. In rev-vdW-DF2's tests of this slab with Cl, CO and an adatom, a finer k-mesh than the energies' moved an energy of adsorption by up to 0.01 eV (0.8%), a wider cell (where the site was the same) by 0.009 eV (0.7%), and more held layers by 0.03 eV (2.3%), where the percentages are of those energies' mean size.", "method": "Plane-wave PAW DFT. rev-vdW-DF2 made the structures and vibrations, from starts that learned potentials proposed, and r²SCAN+rVV10, optB88-vdW and RPBE are single points on those structures. optB88-vdW is close kin to rev-vdW-DF2, so their agreement shows little, and RPBE has no dispersion, so it binds large fragments too weakly. A star marks what is adsorbed. Each fragment is alone in its cell on a clean face, where a film that grows is crowded and rough. Energies are electronic, with no zero-point energy unless they say so. The slab is Ni42Si48, with its lowest 51 atoms held, in a cell of 1.16 nm² by 25 Å, with a dipole correction. Its k-mesh is 2×2 shifted for structures and 3×3 shifted for energies, which are extrapolated from a Gaussian smearing of 0.2 eV. Each energy had a search for lower electronic states. rev-vdW-DF2's also tested for a magnet, and the other methods have spin only where it found one. Free molecules and solids were relaxed in rev-vdW-DF2 too, in cells and meshes of their own, and each method has one cutoff for them and the slab. Atoms count as bonded within 1.22 times the sum of their covalent radii plus 0.1 Å, and hollows of different stacking aren't told apart. Wavenumbers are with the slab held still, so by the reduced mass the stretch of a bond to one of its atoms is too low, by up to about half where that atom is much the lighter.", "search": "The learned potential PET-MAD relaxed 112 starts, which were made by docking it at random sites. It then tried 64 changes to the lowest. Another learned potential relaxed 144 more starts. DFT relaxed 5 of the proposed structures.", "known_errors": ["Against 9 binding energies of H, O and small molecules on Ru, Rh and Ir, derived from measurements, the mean absolute error was 0.33 eV (29% of the mean size) in rev-vdW-DF2, 0.49 (43%) in r²SCAN+rVV10, 0.33 (29%) in optB88-vdW and 0.29 (25%) in RPBE. In rev-vdW-DF2, all of them were too strong. RPBE's error is mostly that of NH₃ and two alkanes, which it binds too weakly or not at all. In rev-vdW-DF2, 7 differences between them of over 0.2 eV (0.61 on average) were 25% off, and 100% had the right sign. So rev-vdW-DF2 missed our pass mark (0.2 eV and 25%, with differences under 50% off and 85% right in sign). Trends between faces are barely tested. No measured case had a halogen, a precursor or a large ligand, or was on Mo or a compound.", "A random 75 early fragments were searched again, about three times as hard and from another seed. In rev-vdW-DF2 that found a state over 0.1 eV lower (3% of a mean formation energy) in 6 of them, by at most 0.8 eV. The larger ones among them had had about 50 to 65 starts on PET-MAD, where later ones have 112."], "formation_energy_eV": {"reaction": "3 CH4(g) + NH3(g) → CH3CHNHCH3* + 3.5 H2(g)", "rev-vdW-DF2": 1.13, "r²SCAN+rVV10": 1.26, "optB88-vdW": 1.09, "RPBE": 2.56, "range": "1.47 eV, 97% of their mean size (0.17 eV without RPBE)", "signs": "agree"}, "in_rev-vdW-DF2": {"bonded": "C to 1 Si; N to 1 Si", "bonds_to_the_slab_Å": {"C5–Si(s)": [1.96], "N7–Si(s)": [2.06]}, "own_bonds_Å": {"C1–C5": 1.52, "C5–N7": 1.51, "N7–C9": 1.49}, "bader_charge_e": -0.63, "bader_charges_e": {"C1": 0.02, "C5": -0.31, "N7": -1.13, "C9": 0.28}, "work_function_eV": {"clean": 4.92, "with_it": 3.9}, "largest_move_of_a_slab_atom_Å": 0.19, "poses_and_their_eV_above_it_on_the_structures_mesh": [["C to 1 Si; N to 1 Si", 0.0], ["C to 1 Si; N to 1 Si", 0.02], ["C to 1 Si; N to 1 Si", 0.15], ["C to 1 Si; N to 1 Ni", 0.23], ["C to 1 Si; N to 1 Ni", 0.33]], "structure_Å": "C1 0.00 0.00 2.72; H2 -0.30 0.98 2.31; H3 1.09 0.02 2.83; H4 -0.44 -0.11 3.72; C5 -0.41 -1.13 1.78; H6 -0.10 -2.10 2.19; N7 -1.91 -1.20 1.63; H8 -2.26 -0.23 1.58; C9 -2.58 -1.89 2.77; H10 -3.67 -1.80 2.64; H11 -2.27 -1.45 3.72; H12 -2.30 -2.95 2.73; Si(s) 0.40 -1.02 0.00; Si(s) -2.68 -1.87 -0.15"}, "run_times": ["a search for a fragment's poses with the learned potential PET-MAD (102 atoms): 587 s on 16 vCPUs (Intel Xeon).", "relaxations with a learned potential, and not DFT (102 atoms): 25 s on one shared H100.", "rev-vdW-DF2 relaxation of a slab, 6 runs (90 to 102 atoms): 40 to 385 s each on 16 vCPUs (AMD EPYC, Intel Xeon).", "rev-vdW-DF2 single point on a slab, with a search for lower electronic states, 3 runs (90 to 102 atoms): 27 to 301 s each on 16 vCPUs (AMD EPYC).", "r²SCAN+rVV10 single point on a slab, with a search for lower electronic states, 2 runs (90 to 102 atoms): 126 to 446 s each on 16 vCPUs (AMD EPYC, Intel Xeon).", "optB88-vdW single point on a slab, with a search for lower electronic states, 2 runs (90 to 102 atoms): 44 to 54 s each on 16 vCPUs (AMD EPYC).", "RPBE single point on a slab, with a search for lower electronic states, 2 runs (90 to 102 atoms): 29 to 105 s each on 16 vCPUs (AMD EPYC, Intel Xeon).", "rev-vdW-DF2 force constants of an adsorbate by finite differences in the DFT code, 2 runs (102 atoms): 623 to 739 s each on 16 vCPUs (AMD EPYC)."]}